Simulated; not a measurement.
{"series": "A molecule breaks one of a surface atom's bonds (the etchant: HCl; the proton's relay: none; the surface: Si(100)-(2×1), with one Cl on each dimer atom; the site: 1; the bond: to *Si (a back bond); the atom's end groups: Cl; the atom's bonds to the solid: 3)", "what_changes": "the strain, in %", "about": "These values are gathered from the members' own records, and the series may have further members that aren't given here. A pair of members is compared in the methods that have both. The methods disagree on it if two put it in opposite orders, each by more than any stated margin, and it's otherwise too close to tell if one is within that margin. Signs are counted likewise. A percentage is null where the mean size is within the margin. Agreement between methods doesn't show that they're right.", "quantities": [{"quantity": "the barrier from the lowest earlier minimum on the surface to the saddle, in eV", "methods_and_checks": [{"for": ["-2"], "about": "Plane-wave PAW DFT on slabs in VASP 6.6.1, with no zero-point terms. A learned potential proposed the structures, r²SCAN+rVV10 converged them, and any other method is a single point on those. Where 17 saddles from the same search were set against experiments, mostly for small molecules on silicon and metals, r²SCAN+rVV10's energy from the gas was off by 0.38 eV on average (70% of their mean size), and too low in 16. Against seven measured activation energies of eliminations from silanes, halodisilanes and germanes in the gas, r²SCAN+rVV10 with zero-point terms was off by 0.18 eV on average (8%), and missed our mark on the changes between like reactions (0.28 eV off, or about 100% of their mean size). On those molecules ωB97M-V (7%) and CCSD(T) (5%) met our marks. The highest step of one atom's removal didn't predict the measured activation energies of eight whole etches of Si and SiO₂, and missed our mark. Three of those, all by halogens or their atoms, had a stage for which no path to a stable product was found, and the other five were off by 0.8 eV on average (about 80%). These checks, and any counts of repeated searches, are from calculations in our DFT code, another code. The quickest 26 of 28 steps that were searched afresh in both codes had the same sort of outcome, though in one a search found only a part of the path. Their r²SCAN+rVV10 barriers and other energies differed by a mean 0.018 eV (under 2%), and by at most 0.05 eV but for two reaction energies (0.13 and 0.28 eV), whose searches probably found different products. The other 2 weren't compared. RPBE has no dispersion term, so can put a state that dispersion binds, as it does a large adsorbed molecule, far too high. The methods' agreement is therefore also counted without it."}, {"for": ["2"], "about": "Plane-wave PAW DFT on slabs in VASP 6.6.1, with no zero-point terms. A learned potential proposed the structures, r²SCAN+rVV10 converged them, and any other method is a single point on those. Where 17 saddles from the same search were set against experiments, mostly for small molecules on silicon and metals, r²SCAN+rVV10's energy from the gas was off by 0.38 eV on average (70% of their mean size), and too low in 16. Against seven measured activation energies of eliminations from silanes, halodisilanes and germanes in the gas, r²SCAN+rVV10 with zero-point terms was off by 0.18 eV on average (8%), and missed our mark on the changes between like reactions (0.28 eV off, or about 100% of their mean size). On those molecules ωB97M-V (7%) and CCSD(T) (5%) met our marks. The highest step of one atom's removal didn't predict the measured activation energies of eight whole etches of Si and SiO₂, and missed our mark. Three of those, all by halogens or their atoms, had a stage for which no path to a stable product was found, and the other five were off by 0.8 eV on average (about 80%). These checks, and any counts of repeated searches, are from calculations in our DFT code, another code. The quickest 26 of 28 steps that were searched afresh in both codes had the same sort of outcome, though in one a search found only a part of the path. Their r²SCAN+rVV10 barriers and other energies differed by a mean 0.018 eV (under 2%), and by at most 0.05 eV but for two reaction energies (0.13 and 0.28 eV), whose searches probably found different products. The other 2 weren't compared. RPBE has no dispersion term, so can put a state that dispersion binds, as it does a large adsorbed molecule, far too high. The methods' agreement is therefore also counted without it. A value “on a cluster” is a hybrid's on the slab, corrected to the named method on a cluster that is cut from it, and so isn't independent of that hybrid's."}], "members": [{"member": "-2", "note": "Its own record lists a doubt. The path's start lies 0.57 eV above the adsorbed complex. No path up to it was converged, so a higher saddle may lie there. At its highest saddle the H enters the bond while the Cl goes to a third atom. The acid then adds across the bond the other way round, and the H and the Cl change places. ", "r²SCAN+rVV10": 1.68, "HSE06-D3(BJ)": 1.77, "rev-vdW-DF2": 1.51, "RPBE": 2.23}, {"member": "2", "r²SCAN+rVV10": 1.5, "HSE06-D3(BJ)": 1.56, "rev-vdW-DF2": 1.34, "RPBE": 2.06, "ωB97M-V on a cluster": 1.67}], "agreement": {"margin": 0.03, "all methods but RPBE and ωB97M-V on a cluster": {"on_each_member's_sign": {"agree": 2, "disagree": 0}, "on_each_pair's_order": {"agree": 1, "disagree": 0}}, "all methods": {"on_each_member's_sign": {"agree": 2, "disagree": 0}, "on_each_pair's_order": {"agree": 1, "disagree": 0}}, "HSE06-D3(BJ) against r²SCAN+rVV10": {"on_each_member's_sign": {"agree": 2, "disagree": 0}, "on_each_pair's_order": {"agree": 1, "disagree": 0}, "mean_difference": 0.075, "mean_absolute_difference_as_percent_of_the_mean_size": 4.7, "mean_absolute_difference_in_changes_between_members_as_percent_of_their_mean_size": 16.7}, "rev-vdW-DF2 against r²SCAN+rVV10": {"on_each_member's_sign": {"agree": 2, "disagree": 0}, "on_each_pair's_order": {"agree": 1, "disagree": 0}, "mean_difference": -0.165, "mean_absolute_difference_as_percent_of_the_mean_size": 10.4, "mean_absolute_difference_in_changes_between_members_as_percent_of_their_mean_size": 5.6}, "RPBE against r²SCAN+rVV10": {"on_each_member's_sign": {"agree": 2, "disagree": 0}, "on_each_pair's_order": {"agree": 1, "disagree": 0}, "mean_difference": 0.555, "mean_absolute_difference_as_percent_of_the_mean_size": 34.9, "mean_absolute_difference_in_changes_between_members_as_percent_of_their_mean_size": 5.6}}}, {"quantity": "the largest rise on the whole way from the reactants to the products, any desorption included, in eV", "methods_and_checks": [{"for": ["-2"], "about": "Plane-wave PAW DFT on slabs in VASP 6.6.1, with no zero-point terms. A learned potential proposed the structures, r²SCAN+rVV10 converged them, and any other method is a single point on those. Where 17 saddles from the same search were set against experiments, mostly for small molecules on silicon and metals, r²SCAN+rVV10's energy from the gas was off by 0.38 eV on average (70% of their mean size), and too low in 16. Against seven measured activation energies of eliminations from silanes, halodisilanes and germanes in the gas, r²SCAN+rVV10 with zero-point terms was off by 0.18 eV on average (8%), and missed our mark on the changes between like reactions (0.28 eV off, or about 100% of their mean size). On those molecules ωB97M-V (7%) and CCSD(T) (5%) met our marks. The highest step of one atom's removal didn't predict the measured activation energies of eight whole etches of Si and SiO₂, and missed our mark. Three of those, all by halogens or their atoms, had a stage for which no path to a stable product was found, and the other five were off by 0.8 eV on average (about 80%). These checks, and any counts of repeated searches, are from calculations in our DFT code, another code. The quickest 26 of 28 steps that were searched afresh in both codes had the same sort of outcome, though in one a search found only a part of the path. Their r²SCAN+rVV10 barriers and other energies differed by a mean 0.018 eV (under 2%), and by at most 0.05 eV but for two reaction energies (0.13 and 0.28 eV), whose searches probably found different products. The other 2 weren't compared. RPBE has no dispersion term, so can put a state that dispersion binds, as it does a large adsorbed molecule, far too high. The methods' agreement is therefore also counted without it."}, {"for": ["2"], "about": "Plane-wave PAW DFT on slabs in VASP 6.6.1, with no zero-point terms. A learned potential proposed the structures, r²SCAN+rVV10 converged them, and any other method is a single point on those. Where 17 saddles from the same search were set against experiments, mostly for small molecules on silicon and metals, r²SCAN+rVV10's energy from the gas was off by 0.38 eV on average (70% of their mean size), and too low in 16. Against seven measured activation energies of eliminations from silanes, halodisilanes and germanes in the gas, r²SCAN+rVV10 with zero-point terms was off by 0.18 eV on average (8%), and missed our mark on the changes between like reactions (0.28 eV off, or about 100% of their mean size). On those molecules ωB97M-V (7%) and CCSD(T) (5%) met our marks. The highest step of one atom's removal didn't predict the measured activation energies of eight whole etches of Si and SiO₂, and missed our mark. Three of those, all by halogens or their atoms, had a stage for which no path to a stable product was found, and the other five were off by 0.8 eV on average (about 80%). These checks, and any counts of repeated searches, are from calculations in our DFT code, another code. The quickest 26 of 28 steps that were searched afresh in both codes had the same sort of outcome, though in one a search found only a part of the path. Their r²SCAN+rVV10 barriers and other energies differed by a mean 0.018 eV (under 2%), and by at most 0.05 eV but for two reaction energies (0.13 and 0.28 eV), whose searches probably found different products. The other 2 weren't compared. RPBE has no dispersion term, so can put a state that dispersion binds, as it does a large adsorbed molecule, far too high. The methods' agreement is therefore also counted without it. A value “on a cluster” is a hybrid's on the slab, corrected to the named method on a cluster that is cut from it, and so isn't independent of that hybrid's."}], "members": [{"member": "-2", "note": "Its own record lists a doubt. At its highest saddle the H enters the bond while the Cl goes to a third atom. The acid then adds across the bond the other way round, and the H and the Cl change places. ", "r²SCAN+rVV10": 1.68, "HSE06-D3(BJ)": 1.77, "rev-vdW-DF2": 1.51, "RPBE": 2.29}, {"member": "2", "r²SCAN+rVV10": 1.5, "HSE06-D3(BJ)": 1.56, "rev-vdW-DF2": 1.34, "RPBE": 2.11, "ωB97M-V on a cluster": 1.67}], "agreement": {"margin": 0.03, "all methods but RPBE and ωB97M-V on a cluster": {"on_each_member's_sign": {"agree": 2, "disagree": 0}, "on_each_pair's_order": {"agree": 1, "disagree": 0}}, "all methods": {"on_each_member's_sign": {"agree": 2, "disagree": 0}, "on_each_pair's_order": {"agree": 1, "disagree": 0}}, "HSE06-D3(BJ) against r²SCAN+rVV10": {"on_each_member's_sign": {"agree": 2, "disagree": 0}, "on_each_pair's_order": {"agree": 1, "disagree": 0}, "mean_difference": 0.075, "mean_absolute_difference_as_percent_of_the_mean_size": 4.7, "mean_absolute_difference_in_changes_between_members_as_percent_of_their_mean_size": 16.7}, "rev-vdW-DF2 against r²SCAN+rVV10": {"on_each_member's_sign": {"agree": 2, "disagree": 0}, "on_each_pair's_order": {"agree": 1, "disagree": 0}, "mean_difference": -0.165, "mean_absolute_difference_as_percent_of_the_mean_size": 10.4, "mean_absolute_difference_in_changes_between_members_as_percent_of_their_mean_size": 5.6}, "RPBE against r²SCAN+rVV10": {"on_each_member's_sign": {"agree": 2, "disagree": 0}, "on_each_pair's_order": {"agree": 1, "disagree": 0}, "mean_difference": 0.61, "mean_absolute_difference_as_percent_of_the_mean_size": 38.4, "mean_absolute_difference_in_changes_between_members_as_percent_of_their_mean_size": 0.0}}}, {"quantity": "the saddle's energy from the gas, in eV", "methods_and_checks": [{"for": ["-2"], "about": "Plane-wave PAW DFT on slabs in VASP 6.6.1, with no zero-point terms. A learned potential proposed the structures, r²SCAN+rVV10 converged them, and any other method is a single point on those. Where 17 saddles from the same search were set against experiments, mostly for small molecules on silicon and metals, r²SCAN+rVV10's energy from the gas was off by 0.38 eV on average (70% of their mean size), and too low in 16. Against seven measured activation energies of eliminations from silanes, halodisilanes and germanes in the gas, r²SCAN+rVV10 with zero-point terms was off by 0.18 eV on average (8%), and missed our mark on the changes between like reactions (0.28 eV off, or about 100% of their mean size). On those molecules ωB97M-V (7%) and CCSD(T) (5%) met our marks. The highest step of one atom's removal didn't predict the measured activation energies of eight whole etches of Si and SiO₂, and missed our mark. Three of those, all by halogens or their atoms, had a stage for which no path to a stable product was found, and the other five were off by 0.8 eV on average (about 80%). These checks, and any counts of repeated searches, are from calculations in our DFT code, another code. The quickest 26 of 28 steps that were searched afresh in both codes had the same sort of outcome, though in one a search found only a part of the path. Their r²SCAN+rVV10 barriers and other energies differed by a mean 0.018 eV (under 2%), and by at most 0.05 eV but for two reaction energies (0.13 and 0.28 eV), whose searches probably found different products. The other 2 weren't compared. RPBE has no dispersion term, so can put a state that dispersion binds, as it does a large adsorbed molecule, far too high. The methods' agreement is therefore also counted without it."}, {"for": ["2"], "about": "Plane-wave PAW DFT on slabs in VASP 6.6.1, with no zero-point terms. A learned potential proposed the structures, r²SCAN+rVV10 converged them, and any other method is a single point on those. Where 17 saddles from the same search were set against experiments, mostly for small molecules on silicon and metals, r²SCAN+rVV10's energy from the gas was off by 0.38 eV on average (70% of their mean size), and too low in 16. Against seven measured activation energies of eliminations from silanes, halodisilanes and germanes in the gas, r²SCAN+rVV10 with zero-point terms was off by 0.18 eV on average (8%), and missed our mark on the changes between like reactions (0.28 eV off, or about 100% of their mean size). On those molecules ωB97M-V (7%) and CCSD(T) (5%) met our marks. The highest step of one atom's removal didn't predict the measured activation energies of eight whole etches of Si and SiO₂, and missed our mark. Three of those, all by halogens or their atoms, had a stage for which no path to a stable product was found, and the other five were off by 0.8 eV on average (about 80%). These checks, and any counts of repeated searches, are from calculations in our DFT code, another code. The quickest 26 of 28 steps that were searched afresh in both codes had the same sort of outcome, though in one a search found only a part of the path. Their r²SCAN+rVV10 barriers and other energies differed by a mean 0.018 eV (under 2%), and by at most 0.05 eV but for two reaction energies (0.13 and 0.28 eV), whose searches probably found different products. The other 2 weren't compared. RPBE has no dispersion term, so can put a state that dispersion binds, as it does a large adsorbed molecule, far too high. The methods' agreement is therefore also counted without it. A value “on a cluster” is a hybrid's on the slab, corrected to the named method on a cluster that is cut from it, and so isn't independent of that hybrid's."}], "members": [{"member": "-2", "note": "Its own record lists a doubt. At its highest saddle the H enters the bond while the Cl goes to a third atom. The acid then adds across the bond the other way round, and the H and the Cl change places. ", "r²SCAN+rVV10": 1.51, "HSE06-D3(BJ)": 1.61, "rev-vdW-DF2": 1.36, "RPBE": 2.29}, {"member": "2", "r²SCAN+rVV10": 1.33, "HSE06-D3(BJ)": 1.4, "rev-vdW-DF2": 1.19, "RPBE": 2.11, "ωB97M-V on a cluster": 1.52}], "agreement": {"margin": 0.03, "all methods but RPBE and ωB97M-V on a cluster": {"on_each_member's_sign": {"agree": 2, "disagree": 0}, "on_each_pair's_order": {"agree": 1, "disagree": 0}}, "all methods": {"on_each_member's_sign": {"agree": 2, "disagree": 0}, "on_each_pair's_order": {"agree": 1, "disagree": 0}}, "HSE06-D3(BJ) against r²SCAN+rVV10": {"on_each_member's_sign": {"agree": 2, "disagree": 0}, "on_each_pair's_order": {"agree": 1, "disagree": 0}, "mean_difference": 0.085, "mean_absolute_difference_as_percent_of_the_mean_size": 6.0, "mean_absolute_difference_in_changes_between_members_as_percent_of_their_mean_size": 16.7}, "rev-vdW-DF2 against r²SCAN+rVV10": {"on_each_member's_sign": {"agree": 2, "disagree": 0}, "on_each_pair's_order": {"agree": 1, "disagree": 0}, "mean_difference": -0.145, "mean_absolute_difference_as_percent_of_the_mean_size": 10.2, "mean_absolute_difference_in_changes_between_members_as_percent_of_their_mean_size": 5.6}, "RPBE against r²SCAN+rVV10": {"on_each_member's_sign": {"agree": 2, "disagree": 0}, "on_each_pair's_order": {"agree": 1, "disagree": 0}, "mean_difference": 0.78, "mean_absolute_difference_as_percent_of_the_mean_size": 54.9, "mean_absolute_difference_in_changes_between_members_as_percent_of_their_mean_size": 0.0}}}, {"quantity": "the adsorption energy, in eV", "methods_and_checks": [{"for": ["-2"], "about": "Plane-wave PAW DFT on slabs in VASP 6.6.1, with no zero-point terms. A learned potential proposed the structures, r²SCAN+rVV10 converged them, and any other method is a single point on those. Where 17 saddles from the same search were set against experiments, mostly for small molecules on silicon and metals, r²SCAN+rVV10's energy from the gas was off by 0.38 eV on average (70% of their mean size), and too low in 16. Against seven measured activation energies of eliminations from silanes, halodisilanes and germanes in the gas, r²SCAN+rVV10 with zero-point terms was off by 0.18 eV on average (8%), and missed our mark on the changes between like reactions (0.28 eV off, or about 100% of their mean size). On those molecules ωB97M-V (7%) and CCSD(T) (5%) met our marks. The highest step of one atom's removal didn't predict the measured activation energies of eight whole etches of Si and SiO₂, and missed our mark. Three of those, all by halogens or their atoms, had a stage for which no path to a stable product was found, and the other five were off by 0.8 eV on average (about 80%). These checks, and any counts of repeated searches, are from calculations in our DFT code, another code. The quickest 26 of 28 steps that were searched afresh in both codes had the same sort of outcome, though in one a search found only a part of the path. Their r²SCAN+rVV10 barriers and other energies differed by a mean 0.018 eV (under 2%), and by at most 0.05 eV but for two reaction energies (0.13 and 0.28 eV), whose searches probably found different products. The other 2 weren't compared. RPBE has no dispersion term, so can put a state that dispersion binds, as it does a large adsorbed molecule, far too high. The methods' agreement is therefore also counted without it."}, {"for": ["2"], "about": "Plane-wave PAW DFT on slabs in VASP 6.6.1, with no zero-point terms. A learned potential proposed the structures, r²SCAN+rVV10 converged them, and any other method is a single point on those. Where 17 saddles from the same search were set against experiments, mostly for small molecules on silicon and metals, r²SCAN+rVV10's energy from the gas was off by 0.38 eV on average (70% of their mean size), and too low in 16. Against seven measured activation energies of eliminations from silanes, halodisilanes and germanes in the gas, r²SCAN+rVV10 with zero-point terms was off by 0.18 eV on average (8%), and missed our mark on the changes between like reactions (0.28 eV off, or about 100% of their mean size). On those molecules ωB97M-V (7%) and CCSD(T) (5%) met our marks. The highest step of one atom's removal didn't predict the measured activation energies of eight whole etches of Si and SiO₂, and missed our mark. Three of those, all by halogens or their atoms, had a stage for which no path to a stable product was found, and the other five were off by 0.8 eV on average (about 80%). These checks, and any counts of repeated searches, are from calculations in our DFT code, another code. The quickest 26 of 28 steps that were searched afresh in both codes had the same sort of outcome, though in one a search found only a part of the path. Their r²SCAN+rVV10 barriers and other energies differed by a mean 0.018 eV (under 2%), and by at most 0.05 eV but for two reaction energies (0.13 and 0.28 eV), whose searches probably found different products. The other 2 weren't compared. RPBE has no dispersion term, so can put a state that dispersion binds, as it does a large adsorbed molecule, far too high. The methods' agreement is therefore also counted without it. A value “on a cluster” is a hybrid's on the slab, corrected to the named method on a cluster that is cut from it, and so isn't independent of that hybrid's."}], "members": [{"member": "-2", "note": "Its own record lists a doubt.", "r²SCAN+rVV10": -0.17, "HSE06-D3(BJ)": -0.16, "rev-vdW-DF2": -0.15, "RPBE": 0.06}, {"member": "2", "r²SCAN+rVV10": -0.16, "HSE06-D3(BJ)": -0.16, "rev-vdW-DF2": -0.15, "RPBE": 0.05, "ωB97M-V on a cluster": -0.14}], "agreement": {"margin": 0.03, "all methods but RPBE and ωB97M-V on a cluster": {"on_each_member's_sign": {"agree": 2, "disagree": 0}, "on_each_pair's_order": {"agree": 0, "disagree": 0, "too_close_to_tell": 1}}, "all methods": {"on_each_member's_sign": {"agree": 0, "disagree": 2}, "on_each_pair's_order": {"agree": 0, "disagree": 0, "too_close_to_tell": 1}}, "HSE06-D3(BJ) against r²SCAN+rVV10": {"on_each_member's_sign": {"agree": 2, "disagree": 0}, "on_each_pair's_order": {"agree": 0, "disagree": 0, "too_close_to_tell": 1}, "mean_difference": 0.005, "mean_absolute_difference_as_percent_of_the_mean_size": 3.0, "mean_absolute_difference_in_changes_between_members_as_percent_of_their_mean_size": null}, "rev-vdW-DF2 against r²SCAN+rVV10": {"on_each_member's_sign": {"agree": 2, "disagree": 0}, "on_each_pair's_order": {"agree": 0, "disagree": 0, "too_close_to_tell": 1}, "mean_difference": 0.015, "mean_absolute_difference_as_percent_of_the_mean_size": 9.1, "mean_absolute_difference_in_changes_between_members_as_percent_of_their_mean_size": null}, "RPBE against r²SCAN+rVV10": {"on_each_member's_sign": {"agree": 0, "disagree": 2}, "on_each_pair's_order": {"agree": 0, "disagree": 0, "too_close_to_tell": 1}, "mean_difference": 0.22, "mean_absolute_difference_as_percent_of_the_mean_size": 133.3, "mean_absolute_difference_in_changes_between_members_as_percent_of_their_mean_size": null}}}, {"quantity": "the reaction energy, in eV", "methods_and_checks": [{"for": ["-2"], "about": "Plane-wave PAW DFT on slabs in VASP 6.6.1, with no zero-point terms. A learned potential proposed the structures, r²SCAN+rVV10 converged them, and any other method is a single point on those. Where 17 saddles from the same search were set against experiments, mostly for small molecules on silicon and metals, r²SCAN+rVV10's energy from the gas was off by 0.38 eV on average (70% of their mean size), and too low in 16. Against seven measured activation energies of eliminations from silanes, halodisilanes and germanes in the gas, r²SCAN+rVV10 with zero-point terms was off by 0.18 eV on average (8%), and missed our mark on the changes between like reactions (0.28 eV off, or about 100% of their mean size). On those molecules ωB97M-V (7%) and CCSD(T) (5%) met our marks. The highest step of one atom's removal didn't predict the measured activation energies of eight whole etches of Si and SiO₂, and missed our mark. Three of those, all by halogens or their atoms, had a stage for which no path to a stable product was found, and the other five were off by 0.8 eV on average (about 80%). These checks, and any counts of repeated searches, are from calculations in our DFT code, another code. The quickest 26 of 28 steps that were searched afresh in both codes had the same sort of outcome, though in one a search found only a part of the path. Their r²SCAN+rVV10 barriers and other energies differed by a mean 0.018 eV (under 2%), and by at most 0.05 eV but for two reaction energies (0.13 and 0.28 eV), whose searches probably found different products. The other 2 weren't compared. RPBE has no dispersion term, so can put a state that dispersion binds, as it does a large adsorbed molecule, far too high. The methods' agreement is therefore also counted without it."}, {"for": ["2"], "about": "Plane-wave PAW DFT on slabs in VASP 6.6.1, with no zero-point terms. A learned potential proposed the structures, r²SCAN+rVV10 converged them, and any other method is a single point on those. Where 17 saddles from the same search were set against experiments, mostly for small molecules on silicon and metals, r²SCAN+rVV10's energy from the gas was off by 0.38 eV on average (70% of their mean size), and too low in 16. Against seven measured activation energies of eliminations from silanes, halodisilanes and germanes in the gas, r²SCAN+rVV10 with zero-point terms was off by 0.18 eV on average (8%), and missed our mark on the changes between like reactions (0.28 eV off, or about 100% of their mean size). On those molecules ωB97M-V (7%) and CCSD(T) (5%) met our marks. The highest step of one atom's removal didn't predict the measured activation energies of eight whole etches of Si and SiO₂, and missed our mark. Three of those, all by halogens or their atoms, had a stage for which no path to a stable product was found, and the other five were off by 0.8 eV on average (about 80%). These checks, and any counts of repeated searches, are from calculations in our DFT code, another code. The quickest 26 of 28 steps that were searched afresh in both codes had the same sort of outcome, though in one a search found only a part of the path. Their r²SCAN+rVV10 barriers and other energies differed by a mean 0.018 eV (under 2%), and by at most 0.05 eV but for two reaction energies (0.13 and 0.28 eV), whose searches probably found different products. The other 2 weren't compared. RPBE has no dispersion term, so can put a state that dispersion binds, as it does a large adsorbed molecule, far too high. The methods' agreement is therefore also counted without it. A value “on a cluster” is a hybrid's on the slab, corrected to the named method on a cluster that is cut from it, and so isn't independent of that hybrid's."}], "members": [{"member": "-2", "note": "Its own record lists a doubt.", "r²SCAN+rVV10": 0.27, "HSE06-D3(BJ)": 0.35, "rev-vdW-DF2": 0.27, "RPBE": 1.13}, {"member": "2", "r²SCAN+rVV10": 0.0, "HSE06-D3(BJ)": 0.07, "rev-vdW-DF2": 0.01, "RPBE": 0.8, "ωB97M-V on a cluster": -0.04}], "agreement": {"margin": 0.03, "all methods but RPBE and ωB97M-V on a cluster": {"on_each_member's_sign": {"agree": 1, "disagree": 0, "too_close_to_tell": 1}, "on_each_pair's_order": {"agree": 1, "disagree": 0}}, "all methods": {"on_each_member's_sign": {"agree": 1, "disagree": 1}, "on_each_pair's_order": {"agree": 1, "disagree": 0}}, "HSE06-D3(BJ) against r²SCAN+rVV10": {"on_each_member's_sign": {"agree": 1, "disagree": 0, "too_close_to_tell": 1}, "on_each_pair's_order": {"agree": 1, "disagree": 0}, "mean_difference": 0.075, "mean_absolute_difference_as_percent_of_the_mean_size": 55.6, "mean_absolute_difference_in_changes_between_members_as_percent_of_their_mean_size": 3.7}, "rev-vdW-DF2 against r²SCAN+rVV10": {"on_each_member's_sign": {"agree": 1, "disagree": 0, "too_close_to_tell": 1}, "on_each_pair's_order": {"agree": 1, "disagree": 0}, "mean_difference": 0.005, "mean_absolute_difference_as_percent_of_the_mean_size": 3.7, "mean_absolute_difference_in_changes_between_members_as_percent_of_their_mean_size": 3.7}, "RPBE against r²SCAN+rVV10": {"on_each_member's_sign": {"agree": 1, "disagree": 0, "too_close_to_tell": 1}, "on_each_pair's_order": {"agree": 1, "disagree": 0}, "mean_difference": 0.83, "mean_absolute_difference_as_percent_of_the_mean_size": 614.8, "mean_absolute_difference_in_changes_between_members_as_percent_of_their_mean_size": 22.2}}}]}